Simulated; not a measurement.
{"material": "amorphous Y₀.₆B₀.₄O₁.₅ on Si", "family": "amorphous insulators on silicon, germanium and other cubic channels", "design": {"channel": "Si", "host": "Y", "guest": "B", "share": 0.4, "nitrogen": 0}, "what": "one cell of amorphous Y₀.₆B₀.₄O₁.₅", "formula": "Y26B18O66", "method": "Quenched from the melt with the learned potential PET-MAD, which also gave the vibrations, and relaxed with its cell in r²SCAN (our DFT code). The gap with vibrations is from one snapshot, so its difference from the gap at rest is noisy. A gap is at Γ. It passes over one filled level for every 20 anions, and up to as many empty ones that are spread over fewer than ten atoms. The optical permittivity is from r²SCAN in VASP.", "check_against_measurements": {"summary": "This method failed its check, against internal photoemission from one group on 12 channels and photoemission from seven groups on silicon. Between channels, a change in the insulator's conduction edge over the channel's valence edge was 0.68 eV off (root mean square), where 0.5 was allowed and predicting no change gives 0.70. A change of insulator was 0.69 eV off for electrons, against 0.64, and 0.87 for holes, against 0.92. Without silica, both were about twice as far off as predicting no change. Against internal photoemission, the conduction edges of insulators other than silica lay 0.5 eV too low on silicon, on average, and 0.5 eV too high on germanium. Barriers for holes were 0.7 eV too high on average, and Al₂O₃'s and HfO₂'s on silicon 0.9 to 2.3 eV too high. Nine of the alloy channels weren't compared, SiGe among them. The channel's gap, which the barrier for electrons subtracts, is unchecked, as are the density, the permittivity and the bonds.", "properties": {}}, "caveats": ["By our own rule, a cell is partly crystallised if its cations' strongest Bragg peak is over half a perfect crystal's. Glassy ones have 0.15 to 0.4 of it, and some lie between.", "The hybrid's gaps of these glasses can miss those of real films by about 2 eV either way. Silica's is 9.9 eV against a measured 8.9 (Afanas'ev and Stesmans, 2000)."], "quench_ps": 14.7, "partly_crystallised": false, "density_g_cm3": 4.172, "optical_permittivity_zz": 3.221, "gap_ev": {"r2scan": 4.941, "hse06": 6.024, "dielectric_dependent_pbe0": 7.328, "dielectric_dependent_pbe0_with_vibrations": 6.907}, "cations": {"B": {"anions_around": 3.0, "median_bond_angstrom": 1.377}, "Y": {"anions_around": 6.846, "median_bond_angstrom": 2.326}}, "largest_force_left_ev_angstrom": 0.039, "structure_from_learned_potential": {"lattice_angstrom": [[11.234, 0.0, 0.0], [0.0, 11.234, 0.0], [0.0, 0.0, 11.234]], "sites_fractional": [["O", 0.4025, 0.9391, 0.4764], ["O", 0.1948, 0.2636, 0.7267], ["O", 0.2338, 0.1839, 0.9167], ["Y", 0.8625, 0.6173, 0.4654], ["O", 0.2041, 0.9306, 0.9689], ["B", 0.0463, 0.0475, 0.1845], ["O", 0.0941, 0.7601, 0.2142], ["O", 0.1962, 0.3399, 0.1583], ["O", 0.9855, 0.7594, 0.5146], ["Y", 0.087, 0.0674, 0.8095], ["O", 0.1483, 0.0171, 0.2478], ["B", 0.4938, 0.688, 0.0458], ["O", 0.6072, 0.1014, 0.7803], ["O", 0.6903, 0.3791, 0.1438], ["Y", 0.4878, 0.09, 0.3704], ["O", 0.7655, 0.217, 0.3437], ["B", 0.8609, 0.6977, 0.1542], ["Y", 0.6698, 0.8923, 0.5543], ["B", 0.0249, 0.415, 0.4019], ["Y", 0.3627, 0.255, 0.5925], ["B", 0.2352, 0.2824, 0.8442], ["O", 0.8165, 0.7955, 0.0815], ["O", 0.4622, 0.7554, 0.9505], ["B", 0.5842, 0.5482, 0.4424], ["O", 0.0611, 0.3068, 0.4446], ["O", 0.7709, 0.722, 0.6125], ["O", 0.556, 0.8242, 0.6952], ["O", 0.3076, 0.3496, 0.3988], ["O", 0.8318, 0.9826, 0.6263], ["O", 0.2144, 0.5936, 0.2724], ["O", 0.9874, 0.963, 0.1233], ["B", 0.2035, 0.7097, 0.2348], ["O", 0.3422, 0.4476, 0.6159], ["O", 0.4793, 0.5726, 0.3821], ["O", 0.6925, 0.2301, 0.6415], ["O", 0.9544, 0.3787, 0.0161], ["Y", 0.8664, 0.2922, 0.1864], ["Y", 0.0371, 0.8819, 0.3816], ["Y", 0.5642, 0.5179, 0.2019], ["O", 0.547, 0.3035, 0.0017], ["Y", 0.0553, 0.8005, 0.0082], ["O", 0.7419, 0.2251, 0.0137], ["O", 0.7702, 0.0556, 0.203], ["O", 0.9488, 0.0352, 0.458], ["O", 0.3043, 0.7783, 0.2226], ["Y", 0.2544, 0.5371, 0.4628], ["O", 0.9154, 0.6112, 0.0904], ["B", 0.6086, 0.1424, 0.6647], ["Y", 0.8438, 0.0409, 0.0086], ["O", 0.8525, 0.4327, 0.553], ["O", 0.9669, 0.4274, 0.2927], ["O", 0.4881, 0.3451, 0.723], ["O", 0.5741, 0.7147, 0.1368], ["Y", 0.3218, 0.9625, 0.1506], ["B", 0.7531, 0.8024, 0.9701], ["O", 0.1621, 0.6279, 0.01], ["Y", 0.8802, 0.5346, 0.8943], ["Y", 0.6645, 0.3061, 0.8243], ["B", 0.6533, 0.2995, 0.0586], ["O", 0.0083, 0.1621, 0.1968], ["O", 0.7068, 0.4918, 0.8308], ["O", 0.6258, 0.7856, 0.4016], ["Y", 0.0951, 0.5018, 0.1398], ["Y", 0.5306, 0.9303, 0.8511], ["O", 0.6918, 0.9086, 0.9682], ["Y", 0.3518, 0.2762, 0.0647], ["O", 0.6801, 0.0252, 0.3877], ["O", 0.6826, 0.5191, 0.3698], ["O", 0.1959, 0.6571, 0.7511], ["Y", 0.6297, 0.6398, 0.7275], ["B", 0.3063, 0.9673, 0.9109], ["O", 0.4414, 0.3728, 0.2315], ["O", 0.9755, 0.1403, 0.6473], ["B", 0.9395, 0.2937, 0.925], ["O", 0.4528, 0.5544, 0.7624], ["O", 0.8869, 0.3341, 0.8217], ["O", 0.8423, 0.7156, 0.2716], ["Y", 0.1784, 0.2136, 0.3072], ["B", 0.4184, 0.3421, 0.3456], ["Y", 0.7003, 0.3444, 0.4867], ["B", 0.2929, 0.9952, 0.4731], ["B", 0.4309, 0.4526, 0.7007], ["B", 0.0844, 0.6163, 0.7785], ["O", 0.445, 0.5738, 0.0545], ["O", 0.329, 0.9473, 0.7931], ["O", 0.7595, 0.7206, 0.8842], ["Y", 0.2551, 0.8224, 0.65], ["B", 0.9203, 0.0562, 0.5739], ["O", 0.2948, 0.1175, 0.4602], ["O", 0.3087, 0.7085, 0.5044], ["Y", 0.9992, 0.3419, 0.6428], ["O", 0.9476, 0.9322, 0.8865], ["O", 0.1946, 0.9297, 0.4835], ["O", 0.5048, 0.2914, 0.4195], ["O", 0.3984, 0.0136, 0.9788], ["B", 0.7461, 0.0995, 0.3148], ["Y", 0.4338, 0.7705, 0.3719], ["O", 0.0549, 0.5149, 0.4666], ["O", 0.0975, 0.911, 0.7013], ["O", 0.5973, 0.5256, 0.5596], ["Y", 0.9262, 0.8256, 0.7041], ["O", 0.2793, 0.387, 0.8923], ["O", 0.3558, 0.1438, 0.2179], ["Y", 0.3168, 0.5841, 0.9026], ["Y", 0.6755, 0.8658, 0.2334], ["O", 0.4916, 0.9351, 0.2463], ["O", 0.9698, 0.1771, 0.936], ["O", 0.5265, 0.1091, 0.5821], ["O", 0.0403, 0.5057, 0.7569], ["O", 0.0018, 0.6912, 0.8355]]}, "structure_after_r2scan": {"lattice_angstrom": [[11.644, -0.195, -0.181], [-0.195, 11.287, -0.207], [-0.181, -0.207, 10.798]], "sites_fractional": [["O", 0.363, 0.9486, 0.3847], ["O", 0.1896, 0.2703, 0.7168], ["O", 0.229, 0.1945, 0.9128], ["Y", 0.872, 0.6136, 0.4638], ["O", 0.2026, 0.9246, 0.9615], ["B", 0.0397, 0.033, 0.1857], ["O", 0.1106, 0.7521, 0.2147], ["O", 0.1941, 0.3478, 0.1554], ["O", 0.0079, 0.746, 0.5272], ["Y", 0.0786, 0.0804, 0.8128], ["O", 0.1476, 0.0173, 0.2362], ["B", 0.483, 0.6829, 0.0588], ["O", 0.5941, 0.0973, 0.7837], ["O", 0.7147, 0.3784, 0.1738], ["Y", 0.4877, 0.0948, 0.3625], ["O", 0.7752, 0.2215, 0.3608], ["B", 0.8666, 0.701, 0.1606], ["Y", 0.6788, 0.8945, 0.5613], ["B", 0.0331, 0.4185, 0.3949], ["Y", 0.358, 0.2536, 0.5944], ["B", 0.2314, 0.2916, 0.8391], ["O", 0.7843, 0.7697, 0.0988], ["O", 0.4591, 0.7534, 0.9623], ["B", 0.5877, 0.55, 0.4474], ["O", 0.0293, 0.2967, 0.3913], ["O", 0.7762, 0.7231, 0.6018], ["O", 0.5796, 0.8234, 0.7059], ["O", 0.31, 0.3476, 0.4027], ["O", 0.8389, 0.9843, 0.6363], ["O", 0.2335, 0.6004, 0.2775], ["O", 0.9714, 0.9356, 0.152], ["B", 0.219, 0.7105, 0.2281], ["O", 0.3559, 0.4471, 0.6269], ["O", 0.4849, 0.571, 0.3877], ["O", 0.6685, 0.2248, 0.6382], ["O", 0.9511, 0.3827, 0.024], ["Y", 0.8885, 0.2964, 0.2171], ["Y", 0.0237, 0.8644, 0.3684], ["Y", 0.571, 0.5077, 0.1938], ["O", 0.5643, 0.3226, 0.0256], ["Y", 0.0622, 0.7971, 0.0099], ["O", 0.744, 0.2255, 0.023], ["O", 0.7728, 0.0577, 0.2137], ["O", 0.9356, 0.0142, 0.45], ["O", 0.3123, 0.7771, 0.1943], ["Y", 0.2746, 0.5393, 0.4746], ["O", 0.9312, 0.6324, 0.0851], ["B", 0.586, 0.138, 0.6656], ["Y", 0.8513, 0.047, 0.0232], ["O", 0.8585, 0.4333, 0.5464], ["O", 0.9743, 0.4727, 0.2995], ["O", 0.4885, 0.3404, 0.7395], ["O", 0.5559, 0.7101, 0.1609], ["Y", 0.3243, 0.9684, 0.1463], ["B", 0.7549, 0.7983, 0.9752], ["O", 0.1661, 0.6279, 0.0005], ["Y", 0.8843, 0.5347, 0.8934], ["Y", 0.6636, 0.3058, 0.8341], ["B", 0.6707, 0.3038, 0.079], ["O", 0.0009, 0.1454, 0.1745], ["O", 0.7101, 0.4935, 0.8386], ["O", 0.6099, 0.8066, 0.3985], ["Y", 0.1017, 0.5108, 0.1365], ["Y", 0.5278, 0.9247, 0.8619], ["O", 0.6993, 0.9046, 0.9756], ["Y", 0.352, 0.2952, 0.0629], ["O", 0.673, 0.0389, 0.3979], ["O", 0.6829, 0.5315, 0.3743], ["O", 0.1889, 0.6396, 0.7334], ["Y", 0.6387, 0.6408, 0.7316], ["B", 0.302, 0.9462, 0.897], ["O", 0.4391, 0.3803, 0.2361], ["O", 0.978, 0.1443, 0.6345], ["B", 0.9298, 0.2979, 0.9259], ["O", 0.4714, 0.5534, 0.7793], ["O", 0.876, 0.336, 0.8198], ["O", 0.8726, 0.7206, 0.2854], ["Y", 0.1819, 0.2135, 0.2943], ["B", 0.4173, 0.3436, 0.3509], ["Y", 0.696, 0.3494, 0.4942], ["B", 0.2702, 0.9971, 0.441], ["B", 0.4433, 0.4496, 0.7162], ["B", 0.0834, 0.6056, 0.774], ["O", 0.4378, 0.5664, 0.0551], ["O", 0.3272, 0.8981, 0.7842], ["O", 0.7788, 0.7281, 0.8771], ["Y", 0.2094, 0.8118, 0.6333], ["B", 0.9196, 0.0504, 0.5698], ["O", 0.2764, 0.119, 0.4603], ["O", 0.3241, 0.7188, 0.5083], ["Y", 0.0015, 0.3407, 0.6336], ["O", 0.9511, 0.9328, 0.9037], ["O", 0.1814, 0.9271, 0.4724], ["O", 0.502, 0.2932, 0.4235], ["O", 0.3875, 0.0132, 0.9615], ["B", 0.747, 0.1052, 0.3277], ["Y", 0.433, 0.7603, 0.356], ["O", 0.0895, 0.4786, 0.4916], ["O", 0.0832, 0.9238, 0.7065], ["O", 0.6008, 0.5183, 0.5671], ["Y", 0.9212, 0.8271, 0.7164], ["O", 0.2809, 0.3958, 0.8897], ["O", 0.3507, 0.1563, 0.2097], ["Y", 0.3183, 0.5953, 0.8918], ["Y", 0.6643, 0.8814, 0.2269], ["O", 0.507, 0.9647, 0.2055], ["O", 0.9596, 0.1828, 0.93], ["O", 0.499, 0.1021, 0.5822], ["O", 0.0378, 0.4933, 0.7678], ["O", 0.0088, 0.6882, 0.8255]]}, "run_times": ["r²SCAN and HSE06 on the channel's crystal in our DFT code (8 atoms): 26 s on 16 vCPUs (Intel Xeon).", "melt, quench and vibrations of the glass with PET-MAD, 6 runs (110 atoms): 1,364 to 1,529 s each on 4 vCPUs (Intel Xeon).", "r²SCAN relaxation of the glass in our DFT code, 6 runs (110 atoms): 277 to 984 s each on 16 vCPUs (AMD EPYC, Intel Xeon).", "levels of the glass in our DFT code, once with HSE06 and twice with dielectric-dependent PBE0, 6 runs (110 atoms): 266 to 336 s each on 16 vCPUs (AMD EPYC).", "melt and quench of the insulator on the channel with PET-MAD, 10 runs (224 atoms): 528 to 1,653 s each on 16 vCPUs (AMD EPYC, Intel Xeon).", "r²SCAN relaxation of the stack in our DFT code, 10 runs (224 atoms): 111 to 186 s each on 16 vCPUs (AMD EPYC, Intel Xeon)."]}